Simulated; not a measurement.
{"series": "H beside Si on the Ga site of Al₀.₂₅Ga₀.₇₅N in a stack of Si₃N₄ on the polar faces of Al₀.₂₅Ga₀.₇₅N, by its depth at interface 1, the metal face, (0001), of Al₀.₂₅Ga₀.₇₅N under Si₃N₄", "what_changes": "its depth, and with it the local bonds and strain, which differ from site to site", "about": "These values are gathered from the members' own records, and the series may have further members that aren't given here. A pair of members is compared in the methods that have both. The methods disagree on it if two put it in opposite orders, each by more than any stated margin, and it's otherwise too close to tell if one is within that margin. Signs are counted likewise. A percentage is null where the mean size is within the margin. Agreement between methods doesn't show that they're right.", "quantities": [{"quantity": "the binding energy against the free atoms or radicals, in eV, with the Fermi level at mid-gap in Al₀.₂₅Ga₀.₇₅N", "methods_and_checks": ["Plane-wave PAW DFT, with waves that fade out about a cutoff of 510 eV and end at 561, the one k-point (¼, ¼, ¼) and 0.01 eV of Gaussian smearing. The meta-GGA r²SCAN and the screened hybrid HSE06 each relaxed all the atoms, at a fixed lattice. The learned potential PET-MAD proposed the forms. Each defect is in its lowest held charge, and a group such as OH is whole unless a note says otherwise. A layer's band edges are calculated apart, in the same functional on a k-mesh, and lined up by the potential at its inner atoms. They are the bulk material's, and lack a thin layer's confinement, though a monolayer's are those of the lone sheet. A crystal's have r²SCAN's shift from spin–orbit coupling, which nothing else has, and a glass's lie in the tails of its bands. Against 10 measured activation energies of H₂'s reaction with dangling bonds and of the H's loss, with zero-point terms, HSE06 was 0.35 eV off on average (16% of their size). That missed our marks, but beat predicting no change between like cases. The others' mean misses were: HISS 0.36 eV (17%), r²SCAN 0.39 eV (18%). At the Si and Ge of a channel, its barriers counted from H₂ in the gas were on average 0.33 eV too low (21%), and its energies to free an H atom 0.48 eV too high (18%). Some of the measured barriers count from H₂ dissolved in the oxide, which could move that first error by 0.1 eV (6%) either way. Those are all in Si, SiGe, SiC or SiO₂, and no other material's, passivant's or step's energy was checked. r²SCAN's anharmonic X–H stretches were on average 2.6% from 12 measured ones, some of them on free surfaces. That failed our check, as it did no better between like cases than predicting no change. Against 10 measured levels of dangling bonds at Si and SiC under SiO₂, HSE06 was 0.58 eV off on average (28% of the gap). That failed our check, as it did no better between like cases than predicting no change. On Si its +1/0 levels were on average 0.31 eV too low (28%), and its 0/−1 levels 0.13 eV too high (12%). On SiC those of a C adatom over a second-layer C, which may not be the measured centre, were 2.01 eV too high (62%). On the hollow site, which was tried afterwards, its +1/0 level was 0.43 eV too low (13%), and its 0/−1 level 0.92 eV too high (28%). Against 46 measured levels of main-group defects in bulk crystals, placed in the middle of such stacks' channels, HSE06 gave a value for 43, and was 0.13 eV off on average (7% of the gap). That missed our marks, but beat predicting no change between like cases. Against 24 measured levels of transition metals placed likewise, HSE06 was 0.18 eV off on average (13% of the gap). That passed our check. Against 9 measured levels in insulators, which are less surely assigned, HSE06 gave a value for 7, and was 0.54 eV off on average (8% of the insulator's calculated gap), mostly too low. That missed our marks, but beat predicting no change between like cases. Against 36 measured valence offsets at insulators, HSE06 was 0.73 eV off on average (36% of their size), mostly too low. That missed our marks, but beat predicting no change between like cases. HSE06's isotropic hyperfine couplings were a median of 22% from 9 measured ones. That missed our marks, but beat predicting no change between like cases. For Si₃N₄ on the polar faces of Al₀.₂₅Ga₀.₇₅N, the HSE06 barrier for holes from Al₀.₂₅Ga₀.₇₅N into amorphous Si₃N₄, at its (0001) face, is 0.83 eV (19% of the latter layer's calculated gap) under one laboratory's measurement. For Si₃N₄ on the polar faces of Al₀.₂₅Ga₀.₇₅N, the HSE06 barrier for electrons from Al₀.₂₅Ga₀.₇₅N into amorphous Si₃N₄, at its (0001) face, is 0.70 eV (94%) over one laboratory's measurement. At the nitride's K centre (a dangling bond on Si with three N behind it), HSE06 had the neutral's spin on that Si, as measured, at 6 of 6 sites, and the measured negative U at 2 of 6 sites (with no value at 1). The mean of its two levels was 1.22 eV too low (27% of the gap). This is no independent check. "], "members": [{"member": "at a depth of 0.8 Å (Ga149, which was bonded to four N)", "note": "At mid-gap HSE06 has the charge +1 when bare, and +2 with the passivant. ", "HSE06": 3.09, "HISS": 3.1, "r²SCAN": 2.94}, {"member": "at a depth of 3.2 Å (Ga120, which was bonded to four N)", "note": "At mid-gap HSE06 has the charge +1 when bare, and +2 with the passivant. In HSE06's charge +2 and +1 the passivant isn't bonded to Si293, as it is in the rest. A level between the two sorts moves the passivant, which may have a barrier.", "HSE06": 1.59, "HISS": 1.67, "r²SCAN": 1.45}, {"member": "at a depth of 5.8 Å (Ga89, which was bonded to four N)", "note": "At mid-gap HSE06 has the charge +1 when bare, and +2 with the passivant. In HSE06's charge +2 and +1 the passivant isn't bonded to Si293, as it is in the rest. A level between the two sorts moves the passivant, which may have a barrier.", "HSE06": 1.1, "HISS": 1.09, "r²SCAN": 0.97}], "agreement": {"margin": 0.05, "all methods": {"on_each_member's_sign": {"agree": 3, "disagree": 0}, "on_each_pair's_order": {"agree": 3, "disagree": 0}}, "HISS against HSE06": {"on_each_member's_sign": {"agree": 3, "disagree": 0}, "on_each_pair's_order": {"agree": 3, "disagree": 0}, "mean_difference": 0.0267, "mean_absolute_difference_as_percent_of_the_mean_size": 1.7, "mean_absolute_difference_in_changes_between_members_as_percent_of_their_mean_size": 4.5}, "r²SCAN against HSE06": {"on_each_member's_sign": {"agree": 3, "disagree": 0}, "on_each_pair's_order": {"agree": 3, "disagree": 0}, "mean_difference": -0.14, "mean_absolute_difference_as_percent_of_the_mean_size": 7.3, "mean_absolute_difference_in_changes_between_members_as_percent_of_their_mean_size": 1.0}}}, {"quantity": "the energy that passivation takes up, in eV, with atoms exchanged with their elements and the Fermi level at mid-gap in Al₀.₂₅Ga₀.₇₅N", "methods_and_checks": ["Plane-wave PAW DFT, with waves that fade out about a cutoff of 510 eV and end at 561, the one k-point (¼, ¼, ¼) and 0.01 eV of Gaussian smearing. The meta-GGA r²SCAN and the screened hybrid HSE06 each relaxed all the atoms, at a fixed lattice. The learned potential PET-MAD proposed the forms. Each defect is in its lowest held charge, and a group such as OH is whole unless a note says otherwise. A layer's band edges are calculated apart, in the same functional on a k-mesh, and lined up by the potential at its inner atoms. They are the bulk material's, and lack a thin layer's confinement, though a monolayer's are those of the lone sheet. A crystal's have r²SCAN's shift from spin–orbit coupling, which nothing else has, and a glass's lie in the tails of its bands. Against 10 measured activation energies of H₂'s reaction with dangling bonds and of the H's loss, with zero-point terms, HSE06 was 0.35 eV off on average (16% of their size). That missed our marks, but beat predicting no change between like cases. The others' mean misses were: HISS 0.36 eV (17%), r²SCAN 0.39 eV (18%). At the Si and Ge of a channel, its barriers counted from H₂ in the gas were on average 0.33 eV too low (21%), and its energies to free an H atom 0.48 eV too high (18%). Some of the measured barriers count from H₂ dissolved in the oxide, which could move that first error by 0.1 eV (6%) either way. Those are all in Si, SiGe, SiC or SiO₂, and no other material's, passivant's or step's energy was checked. r²SCAN's anharmonic X–H stretches were on average 2.6% from 12 measured ones, some of them on free surfaces. That failed our check, as it did no better between like cases than predicting no change. Against 10 measured levels of dangling bonds at Si and SiC under SiO₂, HSE06 was 0.58 eV off on average (28% of the gap). That failed our check, as it did no better between like cases than predicting no change. On Si its +1/0 levels were on average 0.31 eV too low (28%), and its 0/−1 levels 0.13 eV too high (12%). On SiC those of a C adatom over a second-layer C, which may not be the measured centre, were 2.01 eV too high (62%). On the hollow site, which was tried afterwards, its +1/0 level was 0.43 eV too low (13%), and its 0/−1 level 0.92 eV too high (28%). Against 46 measured levels of main-group defects in bulk crystals, placed in the middle of such stacks' channels, HSE06 gave a value for 43, and was 0.13 eV off on average (7% of the gap). That missed our marks, but beat predicting no change between like cases. Against 24 measured levels of transition metals placed likewise, HSE06 was 0.18 eV off on average (13% of the gap). That passed our check. Against 9 measured levels in insulators, which are less surely assigned, HSE06 gave a value for 7, and was 0.54 eV off on average (8% of the insulator's calculated gap), mostly too low. That missed our marks, but beat predicting no change between like cases. Against 36 measured valence offsets at insulators, HSE06 was 0.73 eV off on average (36% of their size), mostly too low. That missed our marks, but beat predicting no change between like cases. HSE06's isotropic hyperfine couplings were a median of 22% from 9 measured ones. That missed our marks, but beat predicting no change between like cases. For Si₃N₄ on the polar faces of Al₀.₂₅Ga₀.₇₅N, the HSE06 barrier for holes from Al₀.₂₅Ga₀.₇₅N into amorphous Si₃N₄, at its (0001) face, is 0.83 eV (19% of the latter layer's calculated gap) under one laboratory's measurement. For Si₃N₄ on the polar faces of Al₀.₂₅Ga₀.₇₅N, the HSE06 barrier for electrons from Al₀.₂₅Ga₀.₇₅N into amorphous Si₃N₄, at its (0001) face, is 0.70 eV (94%) over one laboratory's measurement. At the nitride's K centre (a dangling bond on Si with three N behind it), HSE06 had the neutral's spin on that Si, as measured, at 6 of 6 sites, and the measured negative U at 2 of 6 sites (with no value at 1). The mean of its two levels was 1.22 eV too low (27% of the gap). This is no independent check. "], "members": [{"member": "at a depth of 0.8 Å (Ga149, which was bonded to four N)", "note": "At mid-gap HSE06 has the charge +1 when bare, and +2 with the passivant. ", "HSE06": -0.82, "HISS": -0.83, "r²SCAN": -0.61}, {"member": "at a depth of 3.2 Å (Ga120, which was bonded to four N)", "note": "At mid-gap HSE06 has the charge +1 when bare, and +2 with the passivant. In HSE06's charge +2 and +1 the passivant isn't bonded to Si293, as it is in the rest. A level between the two sorts moves the passivant, which may have a barrier.", "HSE06": 0.68, "HISS": 0.59, "r²SCAN": 0.88}, {"member": "at a depth of 5.8 Å (Ga89, which was bonded to four N)", "note": "At mid-gap HSE06 has the charge +1 when bare, and +2 with the passivant. In HSE06's charge +2 and +1 the passivant isn't bonded to Si293, as it is in the rest. A level between the two sorts moves the passivant, which may have a barrier.", "HSE06": 1.16, "HISS": 1.17, "r²SCAN": 1.36}], "agreement": {"margin": 0.05, "all methods": {"on_each_member's_sign": {"agree": 3, "disagree": 0}, "on_each_pair's_order": {"agree": 3, "disagree": 0}}, "HISS against HSE06": {"on_each_member's_sign": {"agree": 3, "disagree": 0}, "on_each_pair's_order": {"agree": 3, "disagree": 0}, "mean_difference": -0.03, "mean_absolute_difference_as_percent_of_the_mean_size": 4.1, "mean_absolute_difference_in_changes_between_members_as_percent_of_their_mean_size": 5.1}, "r²SCAN against HSE06": {"on_each_member's_sign": {"agree": 3, "disagree": 0}, "on_each_pair's_order": {"agree": 3, "disagree": 0}, "mean_difference": 0.203, "mean_absolute_difference_as_percent_of_the_mean_size": 22.9, "mean_absolute_difference_in_changes_between_members_as_percent_of_their_mean_size": 0.5}}}, {"quantity": "the level +2/+1 with the passivant, in eV over the valence edge of Al₀.₂₅Ga₀.₇₅N", "methods_and_checks": ["Plane-wave PAW DFT, with waves that fade out about a cutoff of 510 eV and end at 561, the one k-point (¼, ¼, ¼) and 0.01 eV of Gaussian smearing. The meta-GGA r²SCAN and the screened hybrid HSE06 each relaxed all the atoms, at a fixed lattice. The learned potential PET-MAD proposed the forms. Each defect is in its lowest held charge, and a group such as OH is whole unless a note says otherwise. A layer's band edges are calculated apart, in the same functional on a k-mesh, and lined up by the potential at its inner atoms. They are the bulk material's, and lack a thin layer's confinement, though a monolayer's are those of the lone sheet. A crystal's have r²SCAN's shift from spin–orbit coupling, which nothing else has, and a glass's lie in the tails of its bands. Against 10 measured activation energies of H₂'s reaction with dangling bonds and of the H's loss, with zero-point terms, HSE06 was 0.35 eV off on average (16% of their size). That missed our marks, but beat predicting no change between like cases. The others' mean misses were: HISS 0.36 eV (17%), r²SCAN 0.39 eV (18%). At the Si and Ge of a channel, its barriers counted from H₂ in the gas were on average 0.33 eV too low (21%), and its energies to free an H atom 0.48 eV too high (18%). Some of the measured barriers count from H₂ dissolved in the oxide, which could move that first error by 0.1 eV (6%) either way. Those are all in Si, SiGe, SiC or SiO₂, and no other material's, passivant's or step's energy was checked. r²SCAN's anharmonic X–H stretches were on average 2.6% from 12 measured ones, some of them on free surfaces. That failed our check, as it did no better between like cases than predicting no change. Against 10 measured levels of dangling bonds at Si and SiC under SiO₂, HSE06 was 0.58 eV off on average (28% of the gap). That failed our check, as it did no better between like cases than predicting no change. On Si its +1/0 levels were on average 0.31 eV too low (28%), and its 0/−1 levels 0.13 eV too high (12%). On SiC those of a C adatom over a second-layer C, which may not be the measured centre, were 2.01 eV too high (62%). On the hollow site, which was tried afterwards, its +1/0 level was 0.43 eV too low (13%), and its 0/−1 level 0.92 eV too high (28%). Against 46 measured levels of main-group defects in bulk crystals, placed in the middle of such stacks' channels, HSE06 gave a value for 43, and was 0.13 eV off on average (7% of the gap). That missed our marks, but beat predicting no change between like cases. Against 24 measured levels of transition metals placed likewise, HSE06 was 0.18 eV off on average (13% of the gap). That passed our check. Against 9 measured levels in insulators, which are less surely assigned, HSE06 gave a value for 7, and was 0.54 eV off on average (8% of the insulator's calculated gap), mostly too low. That missed our marks, but beat predicting no change between like cases. Against 36 measured valence offsets at insulators, HSE06 was 0.73 eV off on average (36% of their size), mostly too low. That missed our marks, but beat predicting no change between like cases. HSE06's isotropic hyperfine couplings were a median of 22% from 9 measured ones. That missed our marks, but beat predicting no change between like cases. For Si₃N₄ on the polar faces of Al₀.₂₅Ga₀.₇₅N, the HSE06 barrier for holes from Al₀.₂₅Ga₀.₇₅N into amorphous Si₃N₄, at its (0001) face, is 0.83 eV (19% of the latter layer's calculated gap) under one laboratory's measurement. For Si₃N₄ on the polar faces of Al₀.₂₅Ga₀.₇₅N, the HSE06 barrier for electrons from Al₀.₂₅Ga₀.₇₅N into amorphous Si₃N₄, at its (0001) face, is 0.70 eV (94%) over one laboratory's measurement. At the nitride's K centre (a dangling bond on Si with three N behind it), HSE06 had the neutral's spin on that Si, as measured, at 6 of 6 sites, and the measured negative U at 2 of 6 sites (with no value at 1). The mean of its two levels was 1.22 eV too low (27% of the gap). This is no independent check. "], "members": [{"member": "at a depth of 0.8 Å (Ga149, which was bonded to four N)", "note": "In HSE06 these two charges are never the lowest together. ", "HSE06": 4.15, "HISS": 4.64, "TASK": 3.88, "r²SCAN": 3.51}, {"member": "at a depth of 3.2 Å (Ga120, which was bonded to four N)", "note": "In HSE06's charge +2 and +1 the passivant isn't bonded to Si293, as it is in the rest. A level between the two sorts moves the passivant, which may have a barrier.", "HSE06": 2.73, "HISS": 3.19, "TASK": 2.33, "r²SCAN": 2.07}, {"member": "at a depth of 5.8 Å (Ga89, which was bonded to four N)", "note": "In HSE06 these two charges are never the lowest together. In HSE06's charge +2 and +1 the passivant isn't bonded to Si293, as it is in the rest. A level between the two sorts moves the passivant, which may have a barrier.", "HSE06": 2.99, "HISS": 3.46, "TASK": 2.66, "r²SCAN": 2.33}], "agreement": {"margin": 0.05, "HISS against HSE06": {"on_each_member's_sign": {"agree": 3, "disagree": 0}, "on_each_pair's_order": {"agree": 3, "disagree": 0}, "mean_difference": 0.473, "mean_absolute_difference_as_percent_of_the_mean_size": 14.4, "mean_absolute_difference_in_changes_between_members_as_percent_of_their_mean_size": 2.1}, "TASK against HSE06": {"on_each_member's_sign": {"agree": 3, "disagree": 0}, "on_each_pair's_order": {"agree": 3, "disagree": 0}, "mean_difference": -0.333, "mean_absolute_difference_as_percent_of_the_mean_size": 10.1, "mean_absolute_difference_in_changes_between_members_as_percent_of_their_mean_size": 9.2}, "r²SCAN against HSE06": {"on_each_member's_sign": {"agree": 3, "disagree": 0}, "on_each_pair's_order": {"agree": 3, "disagree": 0}, "mean_difference": -0.653, "mean_absolute_difference_as_percent_of_the_mean_size": 19.9, "mean_absolute_difference_in_changes_between_members_as_percent_of_their_mean_size": 1.4}}}, {"quantity": "the level +2/0 with the passivant, in eV over the valence edge of Al₀.₂₅Ga₀.₇₅N", "methods_and_checks": ["Plane-wave PAW DFT, with waves that fade out about a cutoff of 510 eV and end at 561, the one k-point (¼, ¼, ¼) and 0.01 eV of Gaussian smearing. The meta-GGA r²SCAN and the screened hybrid HSE06 each relaxed all the atoms, at a fixed lattice. The learned potential PET-MAD proposed the forms. Each defect is in its lowest held charge, and a group such as OH is whole unless a note says otherwise. A layer's band edges are calculated apart, in the same functional on a k-mesh, and lined up by the potential at its inner atoms. They are the bulk material's, and lack a thin layer's confinement, though a monolayer's are those of the lone sheet. A crystal's have r²SCAN's shift from spin–orbit coupling, which nothing else has, and a glass's lie in the tails of its bands. Against 10 measured activation energies of H₂'s reaction with dangling bonds and of the H's loss, with zero-point terms, HSE06 was 0.35 eV off on average (16% of their size). That missed our marks, but beat predicting no change between like cases. The others' mean misses were: HISS 0.36 eV (17%), r²SCAN 0.39 eV (18%). At the Si and Ge of a channel, its barriers counted from H₂ in the gas were on average 0.33 eV too low (21%), and its energies to free an H atom 0.48 eV too high (18%). Some of the measured barriers count from H₂ dissolved in the oxide, which could move that first error by 0.1 eV (6%) either way. Those are all in Si, SiGe, SiC or SiO₂, and no other material's, passivant's or step's energy was checked. r²SCAN's anharmonic X–H stretches were on average 2.6% from 12 measured ones, some of them on free surfaces. That failed our check, as it did no better between like cases than predicting no change. Against 10 measured levels of dangling bonds at Si and SiC under SiO₂, HSE06 was 0.58 eV off on average (28% of the gap). That failed our check, as it did no better between like cases than predicting no change. On Si its +1/0 levels were on average 0.31 eV too low (28%), and its 0/−1 levels 0.13 eV too high (12%). On SiC those of a C adatom over a second-layer C, which may not be the measured centre, were 2.01 eV too high (62%). On the hollow site, which was tried afterwards, its +1/0 level was 0.43 eV too low (13%), and its 0/−1 level 0.92 eV too high (28%). Against 46 measured levels of main-group defects in bulk crystals, placed in the middle of such stacks' channels, HSE06 gave a value for 43, and was 0.13 eV off on average (7% of the gap). That missed our marks, but beat predicting no change between like cases. Against 24 measured levels of transition metals placed likewise, HSE06 was 0.18 eV off on average (13% of the gap). That passed our check. Against 9 measured levels in insulators, which are less surely assigned, HSE06 gave a value for 7, and was 0.54 eV off on average (8% of the insulator's calculated gap), mostly too low. That missed our marks, but beat predicting no change between like cases. Against 36 measured valence offsets at insulators, HSE06 was 0.73 eV off on average (36% of their size), mostly too low. That missed our marks, but beat predicting no change between like cases. HSE06's isotropic hyperfine couplings were a median of 22% from 9 measured ones. That missed our marks, but beat predicting no change between like cases. For Si₃N₄ on the polar faces of Al₀.₂₅Ga₀.₇₅N, the HSE06 barrier for holes from Al₀.₂₅Ga₀.₇₅N into amorphous Si₃N₄, at its (0001) face, is 0.83 eV (19% of the latter layer's calculated gap) under one laboratory's measurement. For Si₃N₄ on the polar faces of Al₀.₂₅Ga₀.₇₅N, the HSE06 barrier for electrons from Al₀.₂₅Ga₀.₇₅N into amorphous Si₃N₄, at its (0001) face, is 0.70 eV (94%) over one laboratory's measurement. At the nitride's K centre (a dangling bond on Si with three N behind it), HSE06 had the neutral's spin on that Si, as measured, at 6 of 6 sites, and the measured negative U at 2 of 6 sites (with no value at 1). The mean of its two levels was 1.22 eV too low (27% of the gap). This is no independent check. "], "members": [{"member": "at a depth of 0.8 Å (Ga149, which was bonded to four N)", "HSE06": 2.94, "HISS": 3.39, "TASK": 2.41, "r²SCAN": 2.31}, {"member": "at a depth of 5.8 Å (Ga89, which was bonded to four N)", "note": "In HSE06's charge +2 and +1 the passivant isn't bonded to Si293, as it is in the rest. A level between the two sorts moves the passivant, which may have a barrier.", "HSE06": 2.5, "HISS": 2.98, "TASK": 2.05, "r²SCAN": 1.91}], "agreement": {"margin": 0.05, "HISS against HSE06": {"on_each_member's_sign": {"agree": 2, "disagree": 0}, "on_each_pair's_order": {"agree": 1, "disagree": 0}, "mean_difference": 0.465, "mean_absolute_difference_as_percent_of_the_mean_size": 17.1, "mean_absolute_difference_in_changes_between_members_as_percent_of_their_mean_size": 6.8}, "TASK against HSE06": {"on_each_member's_sign": {"agree": 2, "disagree": 0}, "on_each_pair's_order": {"agree": 1, "disagree": 0}, "mean_difference": -0.49, "mean_absolute_difference_as_percent_of_the_mean_size": 18.0, "mean_absolute_difference_in_changes_between_members_as_percent_of_their_mean_size": 18.2}, "r²SCAN against HSE06": {"on_each_member's_sign": {"agree": 2, "disagree": 0}, "on_each_pair's_order": {"agree": 1, "disagree": 0}, "mean_difference": -0.61, "mean_absolute_difference_as_percent_of_the_mean_size": 22.4, "mean_absolute_difference_in_changes_between_members_as_percent_of_their_mean_size": 9.1}}}, {"quantity": "the level +1/0 with the passivant, in eV over the valence edge of Al₀.₂₅Ga₀.₇₅N", "methods_and_checks": ["Plane-wave PAW DFT, with waves that fade out about a cutoff of 510 eV and end at 561, the one k-point (¼, ¼, ¼) and 0.01 eV of Gaussian smearing. The meta-GGA r²SCAN and the screened hybrid HSE06 each relaxed all the atoms, at a fixed lattice. The learned potential PET-MAD proposed the forms. Each defect is in its lowest held charge, and a group such as OH is whole unless a note says otherwise. A layer's band edges are calculated apart, in the same functional on a k-mesh, and lined up by the potential at its inner atoms. They are the bulk material's, and lack a thin layer's confinement, though a monolayer's are those of the lone sheet. A crystal's have r²SCAN's shift from spin–orbit coupling, which nothing else has, and a glass's lie in the tails of its bands. Against 10 measured activation energies of H₂'s reaction with dangling bonds and of the H's loss, with zero-point terms, HSE06 was 0.35 eV off on average (16% of their size). That missed our marks, but beat predicting no change between like cases. The others' mean misses were: HISS 0.36 eV (17%), r²SCAN 0.39 eV (18%). At the Si and Ge of a channel, its barriers counted from H₂ in the gas were on average 0.33 eV too low (21%), and its energies to free an H atom 0.48 eV too high (18%). Some of the measured barriers count from H₂ dissolved in the oxide, which could move that first error by 0.1 eV (6%) either way. Those are all in Si, SiGe, SiC or SiO₂, and no other material's, passivant's or step's energy was checked. r²SCAN's anharmonic X–H stretches were on average 2.6% from 12 measured ones, some of them on free surfaces. That failed our check, as it did no better between like cases than predicting no change. Against 10 measured levels of dangling bonds at Si and SiC under SiO₂, HSE06 was 0.58 eV off on average (28% of the gap). That failed our check, as it did no better between like cases than predicting no change. On Si its +1/0 levels were on average 0.31 eV too low (28%), and its 0/−1 levels 0.13 eV too high (12%). On SiC those of a C adatom over a second-layer C, which may not be the measured centre, were 2.01 eV too high (62%). On the hollow site, which was tried afterwards, its +1/0 level was 0.43 eV too low (13%), and its 0/−1 level 0.92 eV too high (28%). Against 46 measured levels of main-group defects in bulk crystals, placed in the middle of such stacks' channels, HSE06 gave a value for 43, and was 0.13 eV off on average (7% of the gap). That missed our marks, but beat predicting no change between like cases. Against 24 measured levels of transition metals placed likewise, HSE06 was 0.18 eV off on average (13% of the gap). That passed our check. Against 9 measured levels in insulators, which are less surely assigned, HSE06 gave a value for 7, and was 0.54 eV off on average (8% of the insulator's calculated gap), mostly too low. That missed our marks, but beat predicting no change between like cases. Against 36 measured valence offsets at insulators, HSE06 was 0.73 eV off on average (36% of their size), mostly too low. That missed our marks, but beat predicting no change between like cases. HSE06's isotropic hyperfine couplings were a median of 22% from 9 measured ones. That missed our marks, but beat predicting no change between like cases. For Si₃N₄ on the polar faces of Al₀.₂₅Ga₀.₇₅N, the HSE06 barrier for holes from Al₀.₂₅Ga₀.₇₅N into amorphous Si₃N₄, at its (0001) face, is 0.83 eV (19% of the latter layer's calculated gap) under one laboratory's measurement. For Si₃N₄ on the polar faces of Al₀.₂₅Ga₀.₇₅N, the HSE06 barrier for electrons from Al₀.₂₅Ga₀.₇₅N into amorphous Si₃N₄, at its (0001) face, is 0.70 eV (94%) over one laboratory's measurement. At the nitride's K centre (a dangling bond on Si with three N behind it), HSE06 had the neutral's spin on that Si, as measured, at 6 of 6 sites, and the measured negative U at 2 of 6 sites (with no value at 1). The mean of its two levels was 1.22 eV too low (27% of the gap). This is no independent check. "], "members": [{"member": "at a depth of 0.8 Å (Ga149, which was bonded to four N)", "note": "In HSE06 these two charges are never the lowest together. ", "HSE06": 1.73, "HISS": 2.15, "TASK": 0.94, "r²SCAN": 1.11}, {"member": "at a depth of 3.2 Å (Ga120, which was bonded to four N)", "note": "In HSE06's charge +2 and +1 the passivant isn't bonded to Si293, as it is in the rest. A level between the two sorts moves the passivant, which may have a barrier.", "HSE06": 2.76, "HISS": 3.37, "TASK": 2.25, "r²SCAN": 2.22}, {"member": "at a depth of 5.8 Å (Ga89, which was bonded to four N)", "note": "In HSE06 these two charges are never the lowest together. In HSE06's charge +2 and +1 the passivant isn't bonded to Si293, as it is in the rest. A level between the two sorts moves the passivant, which may have a barrier.", "HSE06": 2.02, "HISS": 2.5, "TASK": 1.44, "r²SCAN": 1.49}], "agreement": {"margin": 0.05, "HISS against HSE06": {"on_each_member's_sign": {"agree": 3, "disagree": 0}, "on_each_pair's_order": {"agree": 3, "disagree": 0}, "mean_difference": 0.503, "mean_absolute_difference_as_percent_of_the_mean_size": 23.2, "mean_absolute_difference_in_changes_between_members_as_percent_of_their_mean_size": 18.4}, "TASK against HSE06": {"on_each_member's_sign": {"agree": 3, "disagree": 0}, "on_each_pair's_order": {"agree": 3, "disagree": 0}, "mean_difference": -0.627, "mean_absolute_difference_as_percent_of_the_mean_size": 28.9, "mean_absolute_difference_in_changes_between_members_as_percent_of_their_mean_size": 27.2}, "r²SCAN against HSE06": {"on_each_member's_sign": {"agree": 3, "disagree": 0}, "on_each_pair's_order": {"agree": 3, "disagree": 0}, "mean_difference": -0.563, "mean_absolute_difference_as_percent_of_the_mean_size": 26.0, "mean_absolute_difference_in_changes_between_members_as_percent_of_their_mean_size": 8.7}}}]}